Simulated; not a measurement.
{"formula": "Fe2AlSi", "space_group": "P4/mmm", "property": "optical response and colour of a metal", "method": {"name": "r²SCAN", "program": "dft", "known_error": "In our tests on 21 metals, its reflectance near 633 nm missed the measured one by 4 percentage points in the median, but by 19 to 28 in copper, TiN and AuAl₂, and in an earlier test by 38 in VN."}, "notes": ["The spectrum is that of independent particles, without local fields or spin–orbit coupling. The free electrons' damping isn't calculated, but taken as 0.1 eV. The transitions between bands are smeared by 0.1 eV, and their lifetimes, which would smooth peaks and dips, are left out.", "A reflectance is a flat surface's at normal incidence, and the colour is that of its mirror reflection in daylight. They and ε are means over polarisations. The film is free-standing and has that mean ε, and the sunlight is AM1.5G. The sphere is far smaller than the wavelength, and a value for a range is a mean over photon energy. The dip is the lowest clear local minimum from 390 to 750 nm, and its place is only rough.", "These are the figures of the magnetic order that is given, and can change much with that order. The plasma energy and colour can be far off if the moments are false.", "The lowest plasmon is taken as the first energy at which ε₁ rises through zero with an ε₂ under 2, or under 5 if that zero is sharp. The strongest peak of energy loss can lie far higher. Over 8 eV ε₁ often grazes zero, so the plasmon can be many eV wide, and another zero could have counted. Its energy hasn't been tested against measurement.", "The remaining notes are on the crystal's structure and ground state.", "r²SCAN puts the magnetic metals Cr, Fe and Co too low in energy beside many of their compounds, so one that has been made can seem unstable, most of all where that element is among its competing phases."], "caution": "The crystal's structure or ground state is in some doubt; see the notes after the results.", "values": {"unscreened_plasma_energy_of_free_electrons_eV": 5.17, "least_unscreened_plasma_energy_over_polarisations_eV": 4.8, "polarisation_of_plasmon_and_onset": "across c", "lowest_plasmon_eV": 23.1, "interband_onset_eV": null, "reflectance_percent": {"450 nm": 41, "550 nm": 49, "633 nm": 47, "650 nm": 46}, "permittivity_at_633_nm": {"ε1": 8.5, "ε2": 18}, "dip_in_reflectance": {"wavelength_nm": 440, "reflectance_percent": 41}, "interband_ε2": {"0.5 eV": 16, "0.75 eV": 6.8, "1 eV": 4.7, "1.25 eV": 6.6, "1.5 eV": 9.7, "2 eV": 18, "3 eV": 14, "5 eV": 6.7}, "colour_CIELAB": {"L*": 75, "a*": -3, "b*": 7, "C*": 7}, "sunlight_absorbed_by_an_opaque_piece_percent": 50, "daylight_through_a_10_nm_film_percent": 26, "width_of_hyperbolic_range_eV": 0.0, "absorption_of_a_small_sphere_in_water_um2_per_um3": {"400 to 700 nm": 14, "700 to 1350 nm": 9.2}, "mean_interband_ε2_from_800_to_2500_nm": 7.6}, "structure": {"cell": {"a": 2.779, "c": 5.578}, "sites": [["Fe", "2g", 0, 0, 0.2659], ["Al", "1c", 0.5, 0.5, 0], ["Si", "1d", 0.5, 0.5, 0.5]], "relaxed_in": "r²SCAN", "starting_structure": "a calculated one from the Alexandria database"}, "ground_state": {"method": "r²SCAN", "program": "dft", "energy_above_hull_meV_per_atom": 28, "magnetic_order": "ferromagnetic", "kind_of_order_is_decided_in_this_method": false}, "notes_on_the_results": {"notes": ["The DFT code found the electrons' ground state again for the spectrum, with its own PAW datasets, at the structure that an earlier build had relaxed. Its warning of lost_moment is only that some moments ended smaller than they began. We checked that they keep the ground state's order, and roughly its sizes. The spectrum's ε₁ includes, at each photon energy, the part from the empty bands above those that are summed, and from the atoms' cores where their datasets allow that.", "The free electrons' plasma energy is 5.17 eV (5.3 across c and 4.8 along c). The plasmon is given for light polarised across c, where the crystal conducts best. That polarisation's ε₁ first rises through zero at 1.22 eV, but with an ε₂ of 6.9 that is too damped to count as a plasmon. The lowest zero that is sharp, or has little loss, is the plasmon at 23.10 eV.", "Up to 8 eV, the mean ε₂ of the transitions between bands has local peaks of 18 at 2.1 eV and 12 at 6.4 eV. For light polarised across c, the ε₂ of the transitions between bands is already over 1 at 0.3 eV, the lowest energy that is looked at, so no onset is given. A clear window, in which it stays under 1 just above the plasmon, is looked for only where the plasmon lies under 5 eV.", "Between 0.5 and 5 eV, a small sphere of it in water absorbs with its most prominent peak at 3.54 eV, where its cross-section for each volume is 48 μm² per μm³ and ε is −0.66 + 6.0i for the polarisation that absorbs most. The sphere's plasmon needs ε₁ near −3.5 and a small ε₂.", "From 3.00 eV to 3.14 eV, ε₁ is negative for one polarisation and positive for another, and that is the widest of several such stretches. But to count as hyperbolic it has to be larger in size than ε₂ in both, and no such range is 0.05 eV wide. Within that stretch it comes nearest at 3.08 eV, where ε is 2.3 + 15i across c and −1.8 + 14i along c.", "The remaining notes are on the crystal's structure and ground state.", "The magnetic order is undecided, since the lowest states are too close to rank with confidence. DFT often gives a metal weak moments that the real one lacks, so this one's may not be real."]}, "run_times": {"this_property": ["r²SCAN single point with independent-particle optics (4 atoms, 4,624 k-points, 26 empty bands, k·p interpolation between 2,312 of the k-points, spin-polarised): 71 s on 16 vCPUs (Intel Xeon)."]}}